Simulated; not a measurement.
{"formula": "AlPS4", "space_group": "P-42c", "property": "point defect", "of": {"defect": "Si on Al's site"}, "method": {"name": "r²SCAN+rVV10 supercell at one k-point, searched from several starting structures in PBEsol, corrected for its size, and set against HSE06's band edges", "program": "VASP 6.6.1, with our DFT code for the band edges and the permittivity, and pydefect 0.10.1 for the correction", "known_error": "Twenty donors' levels were 0.15 eV from measured ones on average, but the seven deeper than 0.1 eV were 0.4 off and the worst 1.4; formation energies were 0.5 eV off for Schottky and Frenkel pairs, nearly all in halides, and a like calculation of neutral oxygen vacancies was 0.8 eV off."}, "notes": ["Charges from +1 to −1 were calculated, in a supercell of 48 atoms whose images lie 11.4 Å apart. There, at one mean-value k-point, away from Γ, VASP relaxed nine defect structures with PBEsol, and then, with r²SCAN+rVV10, the best at each charge that the defect held. A relaxation stops, often at its first step in the second functional, once it is predicted to gain under 4 meV more in the first or 8 meV in the second, and that gain is counted. One that runs out of steps may have up to 50 meV left. The size correction (after Kumagai and Oba) uses a static permittivity of 4.8 to 5.8 by axis.", "The remaining notes are on the crystal's structure and ground state.", "The gap in r²SCAN+rVV10 is typically 20 to 30% too narrow, by our tests."], "caution": "Some of these results are doubtful; see the notes after them.", "values": {"host_band_gap_eV": 3.73, "stable_charges": [1, 0, -1], "transition_levels": [{"charges": "+1/0", "above_valence_band_eV": 2.25, "below_conduction_band_eV": 1.48}, {"charges": "0/-1", "above_valence_band_eV": 3.22, "below_conduction_band_eV": 0.5}], "formation_energy_with_fermi_level_at_valence_band_top_eV": {"+1": -0.79, "0": 1.46, "-1": 4.68}, "formation_energy_with_fermi_level_in_mid_gap_eV": 1.07, "growth_for_these_energies": {"favours_the_defect": "most", "chemical_potentials_from_elements_at_0_K_eV": {"Si": -2.04, "Al": -3.19}, "in_equilibrium_with": ["solid Al₂P₄S₁₃ (structure by analogy)", "solid SiS₂ from the Materials Project", "solid Al₄(P₂S₆)₃ from the Materials Project"]}, "unpaired_electrons": {"+1": 0, "0": 1, "-1": 0}, "capture_of_a_carrier": {"charge_before": 0, "captures": "hole", "zero_phonon_line_eV": 2.25, "relaxation_energy_eV": 1.16, "mean_phonon_energy_meV": 28, "huang_rhys_factor": 41.5, "classical_barrier_to_nonradiative_capture_eV": 0.26, "emission_peak_if_radiative_eV": 1.09, "emission_width_at_300_K_eV": 0.6}}, "structure": {"cell": {"a": 5.678, "c": 8.967}, "sites": [["Al", "2a", 0, 0, 0.25], ["P", "2b", 0.5, 0, 0.25], ["S", "8n", 0.2042, 0.2764, 0.6235]], "relaxed_in": "r²SCAN+rVV10", "starting_structure": "a calculated one from the Materials Project"}, "ground_state": {"method": "r²SCAN+rVV10", "program": "our DFT code", "energy_above_hull_meV_per_atom": 0, "magnetic_order": "none"}, "notes_on_the_results": {"notes": ["Aligned by the mean electrostatic potential, HSE06's valence-band top lies 0.45 eV below r²SCAN+rVV10's, and its conduction-band bottom 0.34 eV above r²SCAN+rVV10's, whose gap is 2.94 eV with the supercell's settings. Unless it is said below, a deep level stays put while those edges move, so its depth changes by that edge's shift.", "At a charge of +1, it has 4 S at 2.14 Å, where Al had 4 S at 2.26 Å. At a charge of 0, with one unpaired electron and 82% of the atoms' spin on two S and one P, it has 4 S at 2.05 to 2.19 Å, where Al had 4 S at 2.26 Å. At a charge of −1, it has 4 S at 2.34 to 2.60 Å, where Al had 4 S at 2.26 Å, and lies 0.9 Å off the site, and 3 S atoms have moved 0.6 to 0.7 Å off their sites.", "At a charge of 0 the defect can capture a hole from the valence-band top, which frees 2.25 eV. The atoms then move, by 4.8 amu^½ Å in mass-weighted distance, and give 1.16 eV to phonons, so the emission peaks at 1.09 eV. Of that relaxation, 0.07 eV is the correction for the cell's size, mostly for the ions' polarisation beyond it. The motion and its forces are only those within the cell. By the forces that set off that motion, the phonons' mean energy is 28 meV, and so the Huang–Rhys factor is 41. That makes the band 0.42 eV wide at half its height in the cold, and 0.60 eV at 300 K. The two states' parabolas cross 0.26 eV up, which is the classical barrier to capture without light. Any error in HSE06's gap passes into these energies. Stiff modes rule the phonons' mean energy, so the Huang–Rhys factor is a lower bound. In our tests in GaN, this method's emission peaks were 0.15 to 0.9 eV too low.", "With the Fermi level less than 0.79 eV above the valence-band top its energy is below zero, so it would form until it had pushed the Fermi level back.", "Only the nearest neighbours are listed, so longer bonds may be left out. HSE06 often makes so wide a gap too narrow, by a few tenths of an eV or, in the widest, by over 2 eV, so levels may lie further from one edge or both than is given, and one just inside the true gap may be missed. The edges' error also passes into the formation energies of charged states, and of those with a shallow or localised carrier."]}, "run_times": {"this_property": ["Our DFT code, r²SCAN single point, 2 runs (12 atoms): 7 s (36 k-points) and 13 s (150 k-points) on 4 vCPUs (AMD EPYC).", "Our DFT code, r²SCAN single point with band energies, 4 runs (12 atoms): from 8 s (64 k-points, bands at 4 k-points) to 15 s (36 k-points, bands at 44 k-points) on 4 vCPUs (AMD EPYC), summing to 43 s.", "Our DFT code, HSE06 single point with band energies (12 atoms, 32 k-points, bands at 2 k-points): 41 s on 16 vCPUs (AMD EPYC).", "Our DFT code, r²SCAN DFPT Γ-point phonons, permittivity and Born charges with their ground state (12 atoms, 36 k-points, further k-points of its own for the field's response): 16 s on 16 vCPUs (AMD EPYC).", "pydefect, finite-size charge corrections, 10 runs: 3 to 4 s each on 4 vCPUs (Intel Xeon), summing to 31 s.", "Its runs, timed or not, include those on the perfect crystal, and any on an element, but not those behind its hull of competing phases."]}}